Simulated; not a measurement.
{"formula": "Na4UO2(CO3)3", "space_group": "Cc", "property": "electronic permittivity and Born charges", "method": {"name": "HSE06 perturbation theory, with the ions held, on the structure from r²SCAN", "program": "dft", "known_error": "In our tests of HSE06 on 19 crystals without moments, the electronic permittivity was typically 2% from the measured one, and at worst 35% too low, but no tested crystal had Pa or a heavier actinide."}, "notes": ["The indices and the reflectance, at normal incidence, hold well below the gap and above the vibrations, and the polarisability is by Clausius and Mossotti's relation. A single permittivity is a mean over directions, and the single index and the reflectance follow from the mean electronic permittivity. The principal indices are listed lowest first, and the birefringence is their spread.", "Tensors have x along a and y in the plane of a and b, and a Born tensor is that of the atom at its site's listed position, with a row for each direction of the field. An element's sites are numbered in the structure's order.", "The structure's stability wasn't tested in HSE06.", "The values leave out spin–orbit coupling.", "The remaining notes are on the crystal's structure and ground state.", "Where empty 5f levels set the gap, that in r²SCAN can be far narrower than a hybrid functional's, and we haven't tested it against measurement.", "With spin–orbit coupling a gap in r²SCAN is usually too narrow, so it needn't be nearer the real one than the gap without."], "structure": {"cell": {"a": 9.26, "b": 16.042, "c": 6.42, "beta": 92.13}, "sites": [["Na", "4a", 0, 0.0039, 0], ["Na", "4a", 0.0886, 0.2186, 0.7919], ["Na", "4a", 0.1312, 0.4364, 0.7944], ["Na", "4a", 0.285, 0.1518, 0.2121], ["U", "4a", 0.0022, 0.3338, 0.2567], ["C", "4a", 0.2942, 0.036, 0.7953], ["C", "4a", 0.3011, 0.3729, 0.2201], ["C", "4a", 0.41, 0.3357, 0.7376], ["O", "4a", 0.0418, 0.1878, 0.2004], ["O", "4a", 0.1981, 0.4283, 0.1948], ["O", "4a", 0.2, 0.0199, 0.2931], ["O", "4a", 0.2548, 0.2973, 0.243], ["O", "4a", 0.2646, 0.1145, 0.8297], ["O", "4a", 0.3239, 0.2748, 0.7812], ["O", "4a", 0.3717, 0.4105, 0.7323], ["O", "4a", 0.4323, 0.3918, 0.2236], ["O", "4a", 0.4293, 0.0218, 0.7613], ["O", "4a", 0.4738, 0.1639, 0.473], ["O", "4a", 0.5304, 0.1679, 0.0407]], "relaxed_in": "r²SCAN", "starting_structure": "a measured one from the Crystallography Open Database"}, "values": {"electronic_permittivity": 2.51, "refractive_index": 1.59, "principal_refractive_indices": [1.505, 1.625, 1.625], "birefringence": 0.12, "reflectance_below_the_gap": 0.051, "electronic_polarisability_Å3_per_formula_unit": 19.1, "electronic_permittivity_tensor": [[2.64, 0, -0.04], [0, 2.64, 0], [-0.04, 0, 2.27]], "born_charges_e": [{"site": "Na1", "mean": 1.23, "tensor": [[1.29, 0.02, 0.02], [0.03, 1.3, 0], [-0.02, 0, 1.09]]}, {"site": "Na2", "mean": 1.18, "tensor": [[1.34, 0.05, 0.01], [-0.07, 0.99, 0.02], [-0.06, -0.01, 1.21]]}, {"site": "Na3", "mean": 1.17, "tensor": [[1.06, -0.09, -0.01], [-0.2, 1.25, -0.09], [-0.03, 0, 1.21]]}, {"site": "Na4", "mean": 1.18, "tensor": [[1.08, -0.22, -0.03], [-0.1, 1.23, 0], [-0.02, 0, 1.22]]}, {"site": "U", "mean": 4.55, "tensor": [[4.2, 0.1, 0], [-0.1, 4.21, 0.09], [0.07, 0.1, 5.24]]}, {"site": "C1", "mean": 2.04, "tensor": [[2.68, 0.67, -0.23], [0.85, 2.91, 0.23], [-0.26, 0.15, 0.52]]}, {"site": "C2", "mean": 2.03, "tensor": [[3.51, 0.36, 0.08], [0.2, 2.09, -0.2], [0.01, -0.18, 0.48]]}, {"site": "C3", "mean": 2.04, "tensor": [[2.19, -0.61, -0.35], [-0.46, 3.39, -0.19], [-0.33, -0.17, 0.55]]}, {"site": "O1", "mean": -1.38, "tensor": [[-1.7, -0.36, 0.2], [-0.28, -1.84, -0.08], [0.24, -0.09, -0.58]]}, {"site": "O2", "mean": -1.37, "tensor": [[-2.06, 0.06, 0.05], [0.14, -1.47, 0.14], [0.03, 0.17, -0.58]]}, {"site": "O3", "mean": -1.45, "tensor": [[-1.73, 0.83, -0.01], [0.99, -1.85, 0.08], [0.05, -0.03, -0.77]]}, {"site": "O4", "mean": -1.36, "tensor": [[-1.93, -0.23, 0.09], [-0.22, -1.57, 0.1], [0.05, 0.1, -0.56]]}, {"site": "O5", "mean": -1.38, "tensor": [[-1.52, -0.16, 0.2], [-0.24, -2.0, -0.09], [0.23, -0.1, -0.61]]}, {"site": "O6", "mean": -1.36, "tensor": [[-1.44, 0.08, 0.22], [0.07, -2.03, 0.15], [0.17, 0.15, -0.6]]}, {"site": "O7", "mean": -1.46, "tensor": [[-1.05, 0.61, 0.03], [0.46, -2.56, 0.05], [0.01, 0.04, -0.78]]}, {"site": "O8", "mean": -1.45, "tensor": [[-2.62, -0.48, -0.07], [-0.33, -0.97, 0.01], [0.03, 0, -0.77]]}, {"site": "O9", "mean": -1.36, "tensor": [[-1.85, -0.26, 0.21], [-0.28, -1.65, -0.02], [0.18, 0.01, -0.58]]}, {"site": "O10", "mean": -1.42, "tensor": [[-0.71, 0.05, -0.2], [-0.04, -0.73, -0.06], [-0.18, -0.03, -2.82]]}, {"site": "O11", "mean": -1.42, "tensor": [[-0.74, 0.01, -0.2], [-0.04, -0.69, -0.04], [-0.18, -0.02, -2.85]]}]}, "measured": ["Measured on Na4UO2(CO3)3 (phase not stated): refractive index 1.531 (at 589 nm, least principal value).", "Measured on Na4UO2(CO3)3 (phase not stated): refractive index 1.645 (at 589 nm, middle principal value)."], "ground_state": {"method": "r²SCAN", "program": "dft", "energy_above_hull_meV_per_atom": 0, "magnetic_order": "none"}, "run_times": {"this_property": ["HSE06 single point (38 atoms, 12 k-points): 2.1 min on 16 vCPUs (Intel Xeon).", "HSE06 DFPT permittivity and Born charges with their ground state (38 atoms, 12 k-points): 5.6 min on 32 vCPUs (AMD EPYC).", "Together these used 3.6 vCPU-hours."]}}